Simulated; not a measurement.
{"formula": "CoNi6Cu2", "space_group": "P-6m2", "property": "electric field gradients and quadrupole couplings", "method": {"name": "r²SCAN", "program": "our DFT code", "known_error": "In our tests on 74 crystals, none a known magnet or with a U, 83 quadrupole couplings lay typically 10% from the measured ones, but small ones can be far off, and in four salts with nearly degenerate d orbitals Fe's Mössbauer splittings were mostly 1.6 to 3 times too large."}, "notes": ["The gradients are for atoms at rest. Vzz is the tensor's principal value of largest size. A coupling is the size of eQVzz/h, for the isotope's tabulated quadrupole moment Q (Stone, IAEA, INDC(NDS)-0833, 2021). A site's number counts its element's sites in the structure's order.", "The gradients are those of the magnetic state, whose order, uneven filling of the orbitals or slight distortion can give a site a gradient or an asymmetry that the structure's symmetry forbids. Where it makes a site's atoms differ, the largest is given. An NQR line leaves out the hyperfine field of that order, which would split it.", "The remaining notes are on the crystal's structure and ground state.", "r²SCAN puts the magnetic metals Cr, Fe and Co too low in energy beside many of their compounds, so one that has been made can seem unstable, most of all where that element is among its competing phases.", "r²SCAN can give a metal moments that are too large, or that the real one lacks, and can choose the wrong order."], "caution": "Some of these results are doubtful; see the notes after them.", "values": {"sites": {"Co": {"Vzz_1e21_V_per_m2": 2.74, "asymmetry": 0.0, "isotope": "59Co", "quadrupole_coupling_size_MHz": 27.8, "highest_NQR_line_MHz": 5.97}, "Ni1": {"Vzz_1e21_V_per_m2": -3.41, "asymmetry": 0.0, "isotope": "61Ni", "quadrupole_coupling_size_MHz": 13.4, "highest_NQR_line_MHz": 6.68}, "Ni2": {"Vzz_1e21_V_per_m2": -1.99, "asymmetry": 0.0, "isotope": "61Ni", "quadrupole_coupling_size_MHz": 7.81, "highest_NQR_line_MHz": 3.9}, "Ni3": {"Vzz_1e21_V_per_m2": 0.69, "asymmetry": 0.0, "isotope": "61Ni", "quadrupole_coupling_size_MHz": 2.69, "highest_NQR_line_MHz": 1.34}, "Cu": {"Vzz_1e21_V_per_m2": -0.35, "asymmetry": 0.0, "Vzz_axis": "along c", "isotope": "63Cu", "quadrupole_coupling_size_MHz": 1.86, "highest_NQR_line_MHz": 0.931}}}, "structure": {"cell": {"a": 2.46, "c": 18.629}, "sites": [["Co", "1a", 0, 0, 0], ["Ni", "2g", 0, 0, 0.2159], ["Ni", "2g", 0, 0, 0.4384], ["Ni", "2h", "1/3", "2/3", 0.1076], ["Cu", "2h", "1/3", "2/3", 0.3273]], "relaxed_in": "r²SCAN", "starting_structure": "a calculated one from the Alexandria database"}, "ground_state": {"method": "r²SCAN", "program": "our DFT code", "energy_above_hull_meV_per_atom": 91, "magnetic_order": "ferromagnetic", "kind_of_order_is_decided_in_this_method": false}, "notes_on_the_results": {"notes": ["By Löwdin's projections, Cu's d orbitals hold 9.78 electrons, and dxy + dx²−y² − (dxz + dyz)/2 − dz² is +0.01, with z along the axis of Vzz. These counts move charge from anions to cations, so they compare only between sites with like neighbours, and to about 0.03 electron. A positive imbalance makes Vzz more positive, but uneven p orbitals, which aren't counted, often outweigh it.", "The gradient at Ni1, Ni2 and Ni3 is less sure than the known error says. In our repeats of gradients over 0.3 × 10²¹ V/m² that passed our other checks, our DFT code's and VASP's sizes differed by over a quarter at 17 of 48 sites of Ni and 12 of 44 of Ir, against 4% of all others.", "At Co, Ni1, Ni2 and Ni3, a coarser mesh of k-points may change the gradient by up to a quarter, or by 0.04 × 10²¹ V/m² where it is small.", "The remaining notes are on the crystal's structure and ground state.", "The magnetic order is undecided, since the lowest states are too close to rank with confidence."]}, "run_times": {"this_property": ["Our DFT code, r²SCAN single point with electric field gradients, 2 runs (9 atoms, spin-polarised): 64 s (2,704 k-points) and 3.7 min (5,445 k-points) on 16 vCPUs.", "Our DFT code, r²SCAN single point (9 atoms, 1,600 k-points, spin-polarised): 1.9 min on 16 vCPUs (Intel Xeon).", "Together these used 1.8 vCPU-hours."]}}